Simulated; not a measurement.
{"molecule": "Ru(EtCp)2", "what": "How bis(ethylcyclopentadienyl)ruthenium ionises, takes up an electron and breaks into ions, in the gas", "formula": "C14H18Ru", "ligands": {"EtCp": "ethylcyclopentadienyl"}, "about": "Each species is calculated as one molecule in vacuum, in its lowest form found. Molecules are chosen to fill series, and some have never been made.", "series": ["The ions of M(EtCp)2, in the gas", "The ions of Ru(EtCp)X, in the gas", "The ions of RuX2, in the gas", "The ions of Ru(EtCp)₂₋ₙ(dmpd)ₙ, in the gas", "The ions of Ru(EtCp)₂₋ₙMeₙ, in the gas", "Ions by the loss of EtCp from M(EtCp)2, in the gas", "Ions by the loss of EtCp from Ru(EtCp)X, in the gas", "Ions by the loss of X from Ru(EtCp)X, in the gas", "Ions by the loss of X from RuX2, in the gas"], "method": {"program": "PySCF 2.15.1, with density fitting. Our own code converges most of its orbitals, by direct minimisation, moves the atoms, and does some of its sums in a faster order.", "structures": "Relaxed in ωB97X-D3(BJ) and def2-TZVP (def2-SVP on C and H past 12 atoms), with core potentials beyond Kr, and with diffuse s and p functions for an anion. Differences of its forces gave the harmonic vibrations. Hirshfeld's charges and spins rest on spherical, spin-restricted Hartree–Fock atoms in their ground configurations, with fractional fillings.", "search": "A neutral's shapes, conformers and spins were searched with the learned potential OrbMol-v2, and then with DFT. Each ion was relaxed in its likely spins, first in def2-SVP, from the neutral's structure, from forms that the potential proposed and, with up to 8 atoms, from stretched and bent ones. It's the lowest form that any start reached, even if its bonds changed. Other isomers weren't searched for, and may lie lower.", "energies": "Differences of single points on those structures, with all electrons and scalar relativity (X2C), in x2c-TZVPPall with diffuse s, p and d functions (on H, x2c-TZVPall with a diffuse s). Each electronic state is the lowest found in ωB97X-D3(BJ), and the other methods start from it. Open shells are unrestricted, and so is a singlet where that was found to lower it. The main method is ωB97M-V, whose VV10 term is added after convergence, and B2GP-PLYP is a double hybrid. Each species has the spin that is lowest in ωB97M-V, unless all three other functionals put another lower. PBE0, and r²SCAN more so, tend to spread a hole or an extra electron too widely, which makes such ions too stable. An anion counts only if it holds its electron, in ωB97M-V and at its own structure, since the energy of one that doesn't depends on the basis.", "shared_terms": "Every method's value includes the same spin–orbit shift, from two-component X2C with Boettger's screening, in a split-valence basis, with 30% exact and 70% non-collinear Slater exchange, whose spin part is scaled where a transition metal's spin would otherwise change. In tests that scaling itself lowered a state by up to 0.14 eV (2% of an ionisation energy), and which states had it isn't recorded. The shift can also miss much of a degenerate level's lowering, which matters most in small radicals of heavy metals. Adiabatic values and thresholds are for 0 K, with the same unscaled zero-point energies. Vertical ones have none. An affinity is positive where the anion lies below the neutral.", "neutrals_whose_search_was_refined_in_PBE0-D3(BJ)_in_dft": ["Ru(EtCp)2", "Ru(EtCp)", "EtCp"]}, "checks_against_measurements": ["On 24 measured vertical ionisation energies of transition metals' compounds (d⁰ and d¹⁰ halides and oxides, metallocenes and two carbonyls), ωB97M-V is off by a mean of 0.22 eV (2.3%), which passes the limit of 5% that was set beforehand, as do its trends. Its mean signed error is -0.7%, and its largest is 0.64 eV. Its differences between related molecules are 32% off, and 27 of the 30 that are clearly not zero have the right sign. The other methods' mean errors are PBE0-D3(BJ) 3.5% on 24, r²SCAN-D4 4.2% on 24, B2GP-PLYP-D3(BJ) 4.2% on 24, CCSD(T) 1.6% on 16.", "On 23 measured adiabatic ionisation energies of transition metals' compounds (small oxides, carbonyls, Cp compounds and three monofluorides), ωB97M-V is off by a mean of 0.22 eV (2.9%), which passes the limit of 5% that was set beforehand, as do its trends. It had no case like this one, so this counts as unchecked.", "On 16 measured thresholds of dissociative ionisation (of halomethanes, three hydrides and three carbonyls), ωB97M-V is off by a mean of 0.25 eV (2.1%), which passes the limit of 3% that was set beforehand, as do its trends. It had no case like this one, so this counts as unchecked.", "Vertical affinities and the other thresholds have no check of their own."], "check_of_the_search": "120 of these molecules, of up to 25 atoms, were drawn at random and calculated again from other starts, with twice the search. Of 63 main-group ones, 59 kept their ionisation energies and adiabatic affinity within 0.05 eV (about 0.5% of an ionisation energy), and in 1 a value changed by over 0.2 eV or only one search found the ion. Of 57 with a transition metal, 54 kept their ionisation energies and adiabatic affinity within 0.05 eV (about 0.5% of an ionisation energy), and in none a value changed by over 0.2 eV or only one search found the ion.", "check_in_a_second_code": "Psi4 1.11 repeated ωB97M-V's single points for 56 small molecules drawn at random, from its own first guess and with no search for the electronic state. Of 99 adiabatic ionisation energies and affinities, 88 agree within 0.02 eV (about 0.2% of an ionisation energy, or 1% of an affinity), and 9 differ by over 0.1 eV. In 8 of those Psi4's total energies are the higher, as they would be if it stopped in a higher state. The median difference is 0.3 meV. ", "doubts": ["Some of these results are doubtful; see the notes after them."], "ionisation": {"vertical_ionisation_energy": {"eV": {"ωB97M-V": 7.05, "PBE0-D3(BJ)": 6.96, "r²SCAN-D4": 6.97, "B2GP-PLYP-D3(BJ)": 7.2}, "agreement": "They agree on its sign, and span 0.24 eV (3% of ωB97M-V's).", "of_which_eV": {"spin–orbit": -0.05}}, "adiabatic_ionisation_energy": {"eV": {"ωB97M-V": 6.88, "PBE0-D3(BJ)": 6.82, "r²SCAN-D4": 6.79, "B2GP-PLYP-D3(BJ)": 7.01}, "agreement": "They agree on its sign, and span 0.22 eV (3% of ωB97M-V's).", "of_which_eV": {"zero-point": 0.0, "spin–orbit": -0.02}}, "the_ion's_relaxation_from_the_neutral's_structure_in_ωB97M-V_eV": -0.2, "the_orbital_that_is_emptied_in_ωB97M-V": {"percent_on": {"Ru 4d": 85, "C 2p": 13}, "rms_radius_Å": 1.4, "without_that_electron_it_is_a": "doublet"}}, "attachment": {"notes": ["At the neutral's structure, Ru(EtCp)2⁻ isn't bound in these calculations, so no vertical affinity is given.", "No form of Ru(EtCp)2⁻ was found that holds its electron and lies less than 1 eV above Ru(EtCp)2, in ωB97X-D3(BJ) and without zero-point energy."]}, "breaking": {"a_threshold_is": "The least energy that an electron has to bring, for two parts at rest in their lowest forms. An ion can appear later than that, since no barrier or rate of breaking is calculated, and attachment happens only at the molecule's resonances, which aren't calculated either. A negative threshold means that the step gives out energy. To break a bond into neutrals or an ion pair, an electron usually has to excite the molecule first, which can take several eV more than the energy given. Only the breaks that are listed were calculated, and another, such as one within a ligand or the loss of H2 or HX, may need less.", "breaks": [{"parts": [{"species": "Ru(EtCp)", "name": "(ethylcyclopentadienyl)ruthenium", "spins": {"Ru(EtCp)": "doublet", "Ru(EtCp)⁺": "singlet", "Ru(EtCp)⁻": "triplet"}, "in_ωB97M-V_eV": {"adiabatic ionisation energy": 5.52, "adiabatic electron affinity": 0.38}}, {"species": "EtCp", "name": "ethylcyclopentadienyl radical", "spins": {"EtCp": "doublet", "EtCp⁺": "triplet", "EtCp⁻": "singlet"}, "in_ωB97M-V_eV": {"adiabatic ionisation energy": 7.92, "adiabatic electron affinity": 1.67}}], "thresholds": [{"bond dissociation energy at 0 K": "Ru(EtCp)2 → Ru(EtCp) + EtCp", "eV": {"ωB97M-V": 5.91, "PBE0-D3(BJ)": 5.85, "r²SCAN-D4": 5.81, "B2GP-PLYP-D3(BJ)": 6.32}, "agreement": "They agree on its sign, and span 0.51 eV (9% of ωB97M-V's).", "of_which_eV": {"zero-point": -0.23, "spin–orbit": -0.02}}, {"dissociative ionisation": "e⁻ + Ru(EtCp)2 → Ru(EtCp)⁺ + EtCp + 2 e⁻", "eV": {"ωB97M-V": 11.43, "PBE0-D3(BJ)": 11.35, "r²SCAN-D4": 11.32, "B2GP-PLYP-D3(BJ)": 11.7}, "agreement": "They agree on its sign, and span 0.38 eV (3% of ωB97M-V's).", "of_which_eV": {"zero-point": -0.15, "spin–orbit": -0.01}, "dissociation_energy_of_Ru(EtCp)2⁺_into_these_in_ωB97M-V_eV": 4.56}, {"dissociative ionisation": "e⁻ + Ru(EtCp)2 → Ru(EtCp) + EtCp⁺ + 2 e⁻", "eV": {"ωB97M-V": 13.83, "PBE0-D3(BJ)": 13.67, "r²SCAN-D4": 13.57, "B2GP-PLYP-D3(BJ)": 14.12}, "agreement": "They agree on its sign, and span 0.55 eV (4% of ωB97M-V's).", "of_which_eV": {"zero-point": -0.21, "spin–orbit": -0.02}, "dissociation_energy_of_Ru(EtCp)2⁺_into_these_in_ωB97M-V_eV": 6.96}, {"dissociative attachment": "e⁻ + Ru(EtCp)2 → Ru(EtCp)⁻ + EtCp", "eV": {"ωB97M-V": 5.53, "PBE0-D3(BJ)": 5.34, "r²SCAN-D4": 5.15, "B2GP-PLYP-D3(BJ)": 5.82}, "agreement": "They agree on its sign, and span 0.67 eV (12% of ωB97M-V's).", "of_which_eV": {"zero-point": -0.27, "spin–orbit": -0.03}}, {"dissociative attachment": "e⁻ + Ru(EtCp)2 → Ru(EtCp) + EtCp⁻", "eV": {"ωB97M-V": 4.25, "PBE0-D3(BJ)": 4.24, "r²SCAN-D4": 4.24, "B2GP-PLYP-D3(BJ)": 4.59}, "agreement": "They agree on its sign, and span 0.35 eV (8% of ωB97M-V's).", "of_which_eV": {"zero-point": -0.26, "spin–orbit": -0.02}}, {"ion pair": "e⁻ + Ru(EtCp)2 → Ru(EtCp)⁺ + EtCp⁻ + e⁻", "eV": {"ωB97M-V": 9.77, "PBE0-D3(BJ)": 9.74, "r²SCAN-D4": 9.75, "B2GP-PLYP-D3(BJ)": 9.97}, "agreement": "They agree on its sign, and span 0.23 eV (2% of ωB97M-V's).", "of_which_eV": {"zero-point": -0.18, "spin–orbit": -0.01}}]}], "notes": ["In ωB97M-V the lowest dissociative ionisation here is e⁻ + Ru(EtCp)2 → Ru(EtCp)⁺ + EtCp + 2 e⁻, at 11.43 eV. It's the lowest in the other methods too.", "In ωB97M-V the lowest dissociative attachment here is e⁻ + Ru(EtCp)2 → Ru(EtCp) + EtCp⁻, at 4.25 eV. It's the lowest in the other methods too."]}, "structures": [{"species": "Ru(EtCp)2", "spin": "singlet", "in_ωB97X-D3(BJ)": {"parts": [{"part": "Ru", "count": 1, "Hirshfeld_charge_e": 0.29}, {"part": "EtCp", "count": 2, "distances_Å": {"Ru–C": [2.165, 2.166, 2.168, 2.169, 2.173]}, "Hirshfeld_charge_e": -0.15}], "angles_degrees": {"EtCp–Ru–EtCp": [180]}, "zero_point_energy_eV": 7.763, "atoms_Å": "Ru 0.000 0.000 0.000; C 2.097 -0.541 0.050; C 1.393 -1.299 1.045; C 1.667 -1.320 2.526; C 2.315 -0.043 3.055; C 0.416 -2.095 0.358; C 0.517 -1.829 -1.045; C 1.557 -0.866 -1.235; H 2.907 0.161 0.238; H 0.719 -1.507 3.055; H 2.319 -2.183 2.753; H 3.319 0.106 2.627; H 2.424 -0.079 4.150; H 1.708 0.838 2.794; H -0.276 -2.792 0.829; H -0.090 -2.282 -1.828; H 1.882 -0.452 -2.189; C -2.091 0.509 0.247; C -1.345 1.039 1.353; C -1.561 0.740 2.814; C -2.192 -0.624 3.081; C -0.393 1.967 0.815; C -0.549 2.009 -0.608; C -1.600 1.104 -0.959; H -2.897 -0.221 0.311; H -0.592 0.814 3.333; H -2.200 1.531 3.246; H -1.599 -1.425 2.613; H -3.212 -0.683 2.670; H -2.258 -0.825 4.161; H 0.320 2.551 1.397; H 0.028 2.622 -1.299; H -1.964 0.904 -1.966"}}, {"species": "Ru(EtCp)2⁺", "spin": "doublet", "⟨S²⟩_in_ωB97M-V": 0.76, "starts_relaxed": {"by the learned potential": 36, "by DFT": 3}, "in_ωB97X-D3(BJ)": {"parts": [{"part": "Ru", "count": 1, "Hirshfeld_charge_e": 0.49, "Hirshfeld_spin": 0.91}, {"part": "EtCp", "count": 2, "distances_Å": {"Ru–C": [2.17, 2.179, 2.199, 2.227, 2.268]}, "Hirshfeld_charge_e": 0.26, "Hirshfeld_spin": 0.05}], "angles_degrees": {"EtCp–Ru–EtCp": [178]}, "zero_point_energy_eV": 7.763, "atoms_Å": "Ru 0.000 0.000 0.000; C 0.023 -2.224 -0.103; C 0.706 -1.748 -1.261; C 0.341 -2.012 -2.695; C -1.126 -2.373 -2.919; C 1.809 -0.954 -0.806; C 1.831 -0.981 0.627; C 0.715 -1.763 1.062; H -0.877 -2.839 -0.104; H 0.624 -1.135 -3.298; H 0.987 -2.836 -3.044; H -1.392 -3.319 -2.423; H -1.330 -2.499 -3.992; H -1.796 -1.587 -2.536; H 2.530 -0.450 -1.450; H 2.576 -0.508 1.267; H 0.448 -1.988 2.094; C -0.106 2.203 -0.306; C -1.180 1.628 -1.048; C -1.412 1.737 -2.529; C -0.160 2.045 -3.346; C -1.999 0.907 -0.118; C -1.455 1.076 1.198; C -0.274 1.874 1.077; H 0.706 2.797 -0.723; H -1.890 0.809 -2.880; H -2.162 2.533 -2.679; H 0.625 1.289 -3.179; H 0.259 3.030 -3.093; H -0.396 2.056 -4.420; H -2.907 0.358 -0.372; H -1.877 0.683 2.123; H 0.374 2.195 1.892"}}], "notes_on_the_results": {"doubts": ["The methods disagree on the spin of Ru(EtCp)⁻: the quintet is lower in ωB97M-V, by up to 0.06 eV. The relaxed Ru(EtCp)⁻ is taken as the triplet in every method.", "The methods disagree on the spin of EtCp⁺: the singlet is lower in ωB97M-V, by up to 0.08 eV. The relaxed EtCp⁺ is taken as the triplet in every method.", "In PBE0-D3(BJ) and r²SCAN-D4, Ru(EtCp)2⁺ at the neutral's structure slid away from the electronic state that it started in."]}, "run_times": ["ωB97X-D3(BJ) relaxations of a neutral species, with its vibrations, and its single points in four functionals and with spin–orbit coupling, and its ions at that structure, its Hartree–Fock orbitals and its dipole in small fields, in PySCF (33 atoms): 4,318 s on 16 vCPUs (AMD EPYC).", "search over the ions' shapes, conformers and spins, with the learned potential OrbMol-v2, 3 runs (16 to 33 atoms): 91 to 709 s each on 4 vCPUs (AMD EPYC).", "ωB97X-D3(BJ) relaxations of a cation, with its vibrations, and its single points in four functionals and with spin–orbit coupling, in PySCF (33 atoms): 6,108 s on 16 vCPUs (AMD EPYC).", "ωB97X-D3(BJ) relaxations of an anion, in PySCF (33 atoms): 4,678 s on 16 vCPUs (AMD EPYC).", "ωB97X-D3(BJ) relaxations of a neutral species, with its vibrations, and its single points in four functionals and with spin–orbit coupling, and its ions at that structure, its Hartree–Fock orbitals and its dipole in small fields, in PySCF, 2 runs (16 to 17 atoms): 939 to 1,880 s each on 8 vCPUs (AMD EPYC).", "ωB97X-D3(BJ) relaxations of a cation, with its vibrations, and its single points in four functionals and with spin–orbit coupling, in PySCF, 2 runs (16 to 17 atoms): 622 to 676 s each on 8 vCPUs (AMD EPYC).", "ωB97X-D3(BJ) relaxations of an anion, with its vibrations, and its single points in four functionals and with spin–orbit coupling, in PySCF, 2 runs (16 to 17 atoms): 391 to 2,402 s each on 8 vCPUs (AMD EPYC, Intel Xeon)."]}